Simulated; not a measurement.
{"formula": "Sr3ZnCoO6", "space_group": "C2/c", "property": "magnetic ground state among collinear orders", "method": {"name": "r²SCAN+U (U = 2.3 eV on Co)", "program": "dft", "known_error": "On oxides and halides with a U in our tests, it told rightly whether a magnet has a net moment or is an antiferromagnet in 158 of 184, missed measured ordered moments by 0.3 μB on average, and gave an order to 10 of 11 that really have none."}, "notes": ["The moments are spins alone, and a site's is that within a sphere whose radius is about 0.4 of its atom's shortest bond.", "A label such as O3 counts that element's sites, in the structure's order.", "The crystal's structure is within 0.1 Å of space group R-3c.", "In our tests on oxides, the gap in r²SCAN with a U missed measured ones by 0.5 eV on average, and was about as often too wide as too narrow.", "With a U, an order of the d orbitals can distort a crystal far more than it really does."], "caution": "Some of these results are doubtful; see the notes after them.", "structure": {"cell": {"a": 9.019, "b": 9.495, "c": 6.632, "beta": 93.65}, "sites": [["Sr", "4e", 0, 0.1143, 0.25], ["Sr", "8f", 0.1827, 0.4318, 0.3858], ["Zn", "4e", 0, 0.7476, 0.25], ["Co", "4c", 0.25, 0.25, 0], ["O", "8f", 0.0702, 0.3442, 0.0441], ["O", "8f", 0.1321, 0.0929, 0.9143], ["O", "8f", 0.2231, 0.3151, 0.7237]], "relaxed_in": "r²SCAN+U (U = 2.3 eV on Co)", "starting_structure": "a measured one from the Crystallography Open Database"}, "values": {"magnetic_order": "antiferromagnetic", "kind_of_order_is_decided_in_this_method": false, "net_moment_μB_per_formula_unit": 0.0, "site_moments_μB": {"Co": [1.01, -1.01], "O3": [0.05, -0.05]}, "list_of_orders": [{"order": "the ground state's order (spins opposed in all of the Co–Co pairs at 5.42 Å, all at 5.77 Å, all at 5.79 Å and none at 6.55 Å)", "energy_meV_per_magnetic_atom": -0.4}, {"order": "spins opposed in all of the Co–Co pairs at 5.42 Å, all at 5.77 Å, none at 5.79 Å and all at 6.55 Å", "energy_meV_per_magnetic_atom": -0.4}, {"order": "spins opposed in none of the Co–Co pairs at 5.42 Å, all at 5.77 Å, half at 5.79 Å and half at 6.55 Å", "energy_meV_per_magnetic_atom": -0.3}, {"order": "spins opposed in half of the Co–Co pairs at 5.42 Å, half at 5.77 Å, half at 5.79 Å and none at 6.55 Å", "energy_meV_per_magnetic_atom": -0.2}, {"order": "parallel spins", "energy_meV_per_magnetic_atom": 0}]}, "ground_state": {"method": "r²SCAN+U", "program": "dft", "energy_above_hull_meV_per_atom": 0}, "notes_on_the_results": {"notes": ["By their coarse meshes of k-points, the list's energies can be several meV off.", "The lowest orders that were compared lie within 1 meV per magnetic atom of each other, so in this method the crystal would order only below about 10 K, if at all, unless other pairs of spins couple more strongly.", "The crystal's relaxation began in space group R-3c with 22 atoms in the primitive cell, and didn't keep that symmetry.", "One compound that might be among its lowest competing phases, Sr₅Co₄O₁₂ (from the Materials Project, space group P-3c1, with 126 atoms in its primitive cell), went uncalculated, so the energy above the hull may be too low.", "The magnetic order is undecided, since the lowest states are too close to rank with confidence. One of them has a net moment of 1.0 μB per formula unit, and the values are for another. Spins are opposed in all of the Co–Co pairs at 5.42 Å and in all at 5.77 Å. The spins form alternating (001) layers, 3.3 Å apart.", "This is the lowest state found from 14 collinear starts. The list's distances and energies, per Co, are from rougher runs with fewer k-points, on the structure relaxed from parallel spins. With the full k-points, and relaxed only where that promised a gain, this state lies 0.5 meV per Co below parallel spins. Relaxing this order promised next to no gain, so its structure is the one to which the parallel start relaxed. In the rougher runs, an opposed order at −0.4 meV per Co has a gap in r²SCAN+U that is 0.09 eV wider than parallel spins'. The list leaves out further states, from −0.1 up.", "The electrons with a U may settle in several states, and this is the lowest that a search found in this cell. The orbitals with a U have less symmetry than the starting structure, and the atoms were free to follow. A run that starts from free atoms' orbitals, with high parallel spins, ends instead in another insulating state with moments of 3.2 μB. Before DFT's relaxation, which may have begun from a structure that a learned potential had relaxed, that lies 133 meV per atom above the lowest state that a search of the orbitals finds."]}}